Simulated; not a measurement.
{"formula": "Sr5W3O14", "space_group": "Cc", "property": "surface energy and band edges", "of": {"face": "(1 1 1)", "terminations": ["3 O, with O at 0.29 Å, O at 0.43 Å and O at 0.70 Å beneath it as cut", "O, with O at 0.10 Å and O at 0.56 Å beneath it as cut"]}, "method": {"name": "r²SCAN on a slab", "program": "dft"}, "notes": ["The slab's two sides differ, so its energy and stress are their means, and any pair of numbers is in the order of the terminations.", "The slab is bare and stoichiometric. A learned potential (PET-OMat) chose its cut.", "The values leave out spin–orbit coupling.", "The remaining notes are on the crystal's structure and ground state.", "The crystal's structure is within 0.1 Å of space group Aea2.", "The gap in r²SCAN is typically 20 to 30% too narrow, by our tests."], "caution": "Some of these results are doubtful; see the notes after them.", "values": {"mean_surface_energy_J_per_m2": null, "ionisation_energy_eV": null, "electron_affinity_eV": null}, "structure": {"cell": {"a": 10.821, "b": 10.727, "c": 10.876, "beta": 89.99}, "sites": [["Sr", "4a", 0, 0.0003, 0], ["Sr", "4a", -0.0001, 0.5004, 0.0533], ["Sr", "4a", 0.0041, 0.2516, 0.278], ["Sr", "4a", 0.2417, 0.2637, 0.5362], ["Sr", "4a", 0.241, 0.2364, 0.0174], ["W", "4a", 0.2428, 0.4916, 0.7743], ["W", "4a", 0.2428, 0.0086, 0.779], ["W", "4a", 0.484, 0.25, 0.2766], ["O", "4a", 0.0111, 0.2049, 0.6122], ["O", "4a", 0.011, 0.2952, 0.941], ["O", "4a", 0.1266, 0.1275, 0.8214], ["O", "4a", 0.1267, 0.3724, 0.7321], ["O", "4a", 0.1522, 0.431, 0.4026], ["O", "4a", 0.1528, 0.0682, 0.1505], ["O", "4a", 0.1703, 0.3878, 0.168], ["O", "4a", 0.1709, 0.1121, 0.3854], ["O", "4a", 0.336, 0.39, 0.8854], ["O", "4a", 0.3364, 0.1103, 0.6681], ["O", "4a", 0.3531, 0.4316, 0.6521], ["O", "4a", 0.3535, 0.0695, 0.9011], ["O", "4a", 0.3748, 0.1286, 0.2324], ["O", "4a", 0.3746, 0.3712, 0.3209]], "relaxed_in": "r²SCAN", "starting_structure": "a calculated one from the Materials Project", "slab": {"atoms": 132, "thickness_A": 18.7, "surface_cell": {"a": 7.62, "b": 13.28, "gamma": 90.3}}}, "ground_state": {"method": "r²SCAN", "program": "dft", "energy_above_hull_meV_per_atom": 68, "magnetic_order": "none"}, "notes_on_the_results": {"notes": ["As cut, the slab has an electric field inside, from a polar cut or from charge that passes between its sides, and it wasn't relaxed. Another termination of this face needn't have one. Such a field tilts a slab's levels, and makes its energy depend on its thickness. So its figures are unreliable, and none is given as a value.", "The cut breaks 10.9 Sr–O (2.41 to 2.90 Å) and 4.0 W–O (1.85 to 2.08 Å) bonds per nm², besides 1.0 Sr–O (3.23 Å) contacts, for the two new faces together."], "on_the_method": {"known_error": "None applies, since it gives no value."}}, "run_times": {"this_property": ["The learned potential PET-OMat, first guess at the structure, which DFT may not use (44 atoms): 13 s on 4 vCPUs (Intel Xeon).", "The learned potential PET-OMat, screening and relaxations of candidate slabs, 5 runs: from 4.3 min (at most 128 atoms, 1 face) to 23 min (at most 200 atoms, 7 faces) on 16 vCPUs (AMD EPYC), summing to 51 min.", "r²SCAN single point, 22 runs: from 13 s (44 atoms, 4 k-points, cell with vacuum) to 21 min (132 atoms, 40 k-points, cell with vacuum) on 16 vCPUs, summing to 1.7 h.", "r²SCAN single point (44 atoms, 20 k-points): 71 s on 4 vCPUs (Intel Xeon 6975P-C).", "r²SCAN single point (44 atoms, 440 k-points): 6.2 min on 16 vCPUs (AMD EPYC).", "r²SCAN relaxation in a fixed cell, 6 runs (cell with vacuum): from 49 s (44 atoms, 9 k-points, 8 steps) to 4.9 min (88 atoms, 20 k-points, 6 steps) on 16 vCPUs, summing to 12 min.", "r²SCAN single point with band energies, 4 runs: from 15 s (44 atoms, 16 k-points, bands at 1 k-point) to 3.1 min (88 atoms, 9 k-points, bands at 20 k-points, cell with vacuum) on 16 vCPUs (Intel Xeon), summing to 6.3 min.", "HSE06 single point with band energies (44 atoms, 18 k-points, bands at 1 k-point): 64 s on 32 vCPUs (Intel Xeon).", "HSE06 single point, 2 runs (44 atoms, 4 k-points, cell with vacuum): 53 to 54 s each on 16 vCPUs (Intel Xeon).", "Together these used 49 vCPU-hours.", "These runs were for 7 cuts of its faces together."]}}